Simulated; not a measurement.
{"material": "amorphous SiO₂/largely crystalline HfO₂ with an oxide layer of 50% Lu and 50% Sc", "family": "dipole layers between amorphous silica and largely crystalline hafnia", "design": {"dopant": "Sc", "codopant": "Lu", "share": 50}, "added_cations_1e14_per_cm2": {"Lu": 3.63, "Sc": 3.63}, "method": "Learned potentials made this structure. NEP89 quenched the two films, and PET-MAD relaxed them, and then, with every mass set to 25 u, melted the middle of the stack at 5000 K, held it at 3200 K for 4.5 ps, cooled it to 1400 K in 9 ps and then to 100 K, and relaxed it. r²SCAN at 500 eV (PAW, Γ point, dipole correction) then relaxed it for up to 12 steps, towards 0.12 eV/Å. Atoms tagged 0 stayed where the potentials put them, and those tagged 2 moved as one body. The undoped stacks' and crystalline oxides' values were calculated beforehand in the DFT code, with the same PAW files. A threshold shift is the vacuum step of a blank, which is the same stack with a layer of HfO₂, less this stack's.", "check_against_measurements": "This method missed its check: for six elements, differences between mean shifts were 0.32 V off, where 0.25 was allowed and predicting no change gives 0.44. That supports a large change's direction, and not its size. The other quantities are unchecked. No measured shift was compared for Lu. Measured with Sc alone, in other stacks: −0.05 V for a whole film of its oxide, with fixed charge taken out (Adachi et al., ECS Transactions 11(4), 157, 2007).", "limits": "There is no silicon channel, gate metal or fixed charge, and the layer was put at the interface by hand. The potentials have no explicit long-range electrostatics. PET-MAD's energies favour large dipoles more than r²SCAN's do, so it probably exaggerates differences between layers. The slab's free faces can set its gap. The melt's height is fixed by an assumed volume for each oxide, which the added thickness mostly repeats.", "note": "This is one small glass. Its step scatters from glass to glass by 0.6 to 1.2 V, depending on the layer, so only the mean of many is a prediction. A state's shares are as the DFT code divides it among the atoms, and another division would give other shares.", "zero_of_the_shifts": "The blank only adds HfO₂ to HfO₂, which should shift nothing, yet its vacuum step lies 0.26 ± 0.05 V from that of the stack with no layer, for an unknown cause. So the zero of these shifts is unsure by about that much, and those from the blank were mostly more negative than the measured ones. This layer's mean shift is negative from the blank and positive from the stack with no layer, so the calculation doesn't show which way it moves a threshold.", "threshold_shift_of_all_cells_V": {"mean": -0.151, "standard_error": 0.079, "cells": 128, "mean_from_the_stack_with_no_layer": 0.113}, "r2SCAN": {"vacuum_step_hafnia_less_silica_eV": -2.568, "slab_gap_eV": 3.479, "highest_filled_state_shares": {"Si": 0.03, "O": 0.93, "Hf": 0.0, "Lu": 0.03, "Sc": 0.01}, "lowest_empty_state_shares": {"Si": 0.0, "O": 0.41, "Hf": 0.59, "Lu": 0.0, "Sc": 0.0}, "threshold_shift_V": 0.426, "largest_force_left_eV_per_angstrom": 0.081, "dopants": {"Lu": {"effective_coordination_number": 5.64, "oxygen_bond_angstrom": 2.206, "share_of_its_oxygens_on_Si": 0.44, "share_of_its_oxygens_on_Hf": 0.61}, "Sc": {"effective_coordination_number": 4.77, "oxygen_bond_angstrom": 2.063, "share_of_its_oxygens_on_Si": 0.48, "share_of_its_oxygens_on_Hf": 0.62}}, "Si_O_Si_bridges": 41, "oxygens_on_one_Si": 14, "O_O_bonds": 0}, "structure_from_the_learned_potentials": {"cell_angstrom": [10.5, 10.5, 29.0], "elements": "Si Si O O O Si O Si Si O O Si O O Si O O O O O O Si O O Si Si Si Si O O O Si O O O O Si O Si O O O O O Si O O O Si O O Si O Si O O Si O O O Si O Si O O O O O Si O Si O Hf O Hf O O O O O O O O O Hf Hf Hf Hf O O O O O O O Hf Hf Hf O O O O O Hf Hf O O O O Hf O Hf O O O Hf O Hf Hf O Hf O O Hf O O O O Hf Hf Hf O Hf O O O O O Hf O Hf O O O O Lu Lu O Lu O O O O Sc Sc Sc O Lu O O O Sc O O", "tags": "11010011101110000100101101000010011000100000001101111100010111110011101111111111112121212122211211222122222122221212212212121221212111212111122211111111111111111111", "positions_angstrom": [[2.598, 7.222, 11.468], [5.819, 7.594, 9.65], [6.332, 1.3, 5.323], [4.194, 3.936, 12.637], [5.314, 8.679, 8.531], [4.929, 1.329, 6.177], [6.223, 5.156, 14.01], [7.928, 3.782, 10.726], [8.805, 1.179, 11.853], [9.841, 3.925, 7.05], [6.52, 4.316, 11.423], [8.933, 7.04, 15.192], [2.082, 2.943, 11.268], [1.359, 10.039, 5.57], [8.41, 9.022, 7.517], [3.289, 8.158, 5.75], [5.456, 6.79, 6.546], [9.032, 7.569, 11.168], [3.045, 9.826, 7.763], [9.927, 9.384, 7.088], [4.634, 6.622, 10.139], [8.284, 3.799, 7.512], [1.621, 0.641, 9.924], [10.308, 1.631, 11.448], [10.483, 0.13, 6.215], [2.458, 0.542, 13.671], [7.74, 1.018, 6.098], [6.879, 6.454, 7.241], [4.402, 2.863, 6.257], [0.426, 1.409, 7.085], [7.848, 2.174, 11.022], [3.821, 6.833, 6.529], [3.861, 0.31, 5.487], [6.338, 2.673, 13.569], [9.979, 6.449, 14.135], [8.003, 7.577, 6.912], [0.567, 2.962, 7.476], [3.082, 6.84, 8.008], [0.999, 2.078, 10.425], [7.867, 2.301, 7.084], [8.279, 9.181, 9.109], [9.19, 0.723, 5.344], [6.716, 6.516, 8.86], [3.444, 5.372, 5.903], [4.472, 10.071, 8.536], [1.948, 3.514, 6.902], [5.632, 8.666, 16.104], [4.175, 0.042, 10.031], [2.856, 9.693, 6.133], [2.579, 8.57, 10.529], [9.149, 4.51, 11.456], [3.506, 5.85, 9.223], [6.564, 8.338, 10.87], [7.37, 1.837, 14.478], [8.104, 3.951, 9.104], [0.556, 2.949, 9.095], [3.469, 4.04, 6.852], [2.558, 3.586, 16.348], [7.447, 10.14, 6.879], [2.572, 2.153, 13.73], [5.795, 4.035, 12.863], [9.553, 8.332, 16.038], [2.609, 3.461, 12.745], [1.174, 7.208, 12.242], [3.98, 4.497, 8.358], [5.157, 0.792, 7.711], [2.401, 5.902, 10.416], [4.265, 1.099, 17.797], [2.713, 10.184, 10.659], [7.414, 4.981, 6.816], [8.155, 8.792, 10.686], [8.472, 10.145, 11.495], [7.628, 4.739, 19.809], [0.744, 6.228, 18.226], [7.529, 10.022, 19.572], [1.72, 4.66, 13.307], [5.795, 8.632, 19.966], [9.27, 3.471, 20.124], [6.51, 0.641, 15.203], [1.77, 8.112, 15.878], [5.563, 3.382, 16.514], [0.404, 3.009, 18.126], [2.303, 9.623, 23.668], [2.214, 0.808, 19.486], [2.301, 2.938, 22.143], [0.659, 9.807, 15.924], [5.8, 8.187, 22.148], [4.086, 4.77, 16.649], [4.051, 6.784, 21.662], [5.834, 3.484, 20.1], [9.302, 9.619, 23.673], [7.55, 9.306, 21.856], [2.3, 1.562, 23.615], [7.623, 3.6, 18.087], [5.905, 6.088, 16.614], [4.053, 0.273, 23.24], [2.34, 2.21, 17.723], [9.057, 1.959, 17.609], [2.301, 6.813, 23.618], [0.551, 9.306, 21.852], [0.554, 6.785, 21.661], [9.109, 5.938, 19.41], [0.551, 4.056, 21.85], [5.801, 2.939, 22.143], [7.552, 0.272, 23.241], [2.299, 4.371, 23.669], [7.549, 6.786, 21.662], [1.916, 0.631, 16.697], [4.05, 1.535, 21.659], [7.552, 5.522, 23.241], [0.554, 1.534, 21.657], [9.301, 2.938, 22.142], [3.619, 10.332, 14.546], [5.802, 4.367, 23.672], [3.981, 3.529, 18.51], [4.051, 5.522, 23.243], [7.552, 1.534, 21.658], [5.645, 7.586, 18.025], [0.552, 5.522, 23.24], [9.302, 6.809, 23.615], [0.543, 10.095, 19.803], [4.052, 4.057, 21.854], [6.036, 5.955, 19.362], [9.301, 8.188, 22.147], [9.39, 0.695, 19.25], [4.054, 9.309, 21.851], [9.301, 1.558, 23.611], [3.78, 6.21, 18.247], [2.302, 8.189, 22.145], [3.995, 10.194, 19.642], [0.552, 0.273, 23.239], [4.067, 8.995, 18.013], [4.204, 4.98, 19.866], [5.78, 0.668, 19.815], [5.801, 9.616, 23.677], [7.545, 8.597, 18.029], [9.302, 4.369, 23.67], [2.315, 8.734, 20.056], [5.804, 2.33, 18.346], [7.273, 0.884, 17.883], [0.361, 4.655, 19.44], [5.802, 1.557, 23.61], [7.552, 4.057, 21.853], [5.798, 6.808, 23.618], [9.467, 0.47, 16.381], [2.222, 7.722, 17.923], [7.682, 9.544, 16.003], [8.141, 2.742, 15.643], [5.354, 7.081, 14.419], [3.651, 6.128, 15.297], [2.748, 0.062, 12.182], [8.514, 1.256, 13.468], [9.288, 8.729, 20.056], [4.583, 10.379, 16.129], [9.531, 7.467, 18.167], [7.191, 4.571, 16.052], [0.497, 9.079, 18.097], [1.869, 6.572, 14.198], [7.579, 7.736, 14.602], [3.622, 7.186, 12.766], [1.011, 10.465, 14.122], [9.961, 6.164, 12.089], [8.656, 6.009, 16.438], [2.237, 4.455, 20.122]]}, "structure_after_r2SCAN": {"cell_angstrom": [10.5, 10.5, 29.0], "elements": "Si Si O O O Si O Si Si O O Si O O Si O O O O O O Si O O Si Si Si Si O O O Si O O O O Si O Si O O O O O Si O O O Si O O Si O Si O O Si O O O Si O Si O O O O O Si O Si O Hf O Hf O O O O O O O O O Hf Hf Hf Hf O O O O O O O Hf Hf Hf O O O O O Hf Hf O O O O Hf O Hf O O O Hf O Hf Hf O Hf O O Hf O O O O Hf Hf Hf O Hf O O O O O Hf O Hf O O O O Lu Lu O Lu O O O O Sc Sc Sc O Lu O O O Sc O O", "tags": "11010011101110000100101101000010011000100000001101111100010111110011101111111111112121212122211211222122222122221212212212121221212111212111122211111111111111111111", "positions_angstrom": [[2.491, 7.256, 11.368], [5.803, 7.582, 9.64], [6.332, 1.3, 5.323], [3.967, 3.914, 12.589], [5.314, 8.679, 8.531], [4.929, 1.329, 6.177], [6.014, 4.995, 13.858], [7.796, 3.643, 10.674], [8.752, 1.068, 11.743], [9.841, 3.925, 7.05], [6.32, 4.126, 11.274], [8.696, 6.825, 14.955], [2.022, 2.913, 11.16], [1.359, 10.039, 5.57], [8.41, 9.022, 7.517], [3.289, 8.158, 5.75], [5.456, 6.79, 6.546], [9.007, 7.379, 11.014], [3.045, 9.826, 7.763], [9.927, 9.384, 7.088], [4.619, 6.603, 10.134], [8.284, 3.799, 7.512], [1.595, 0.603, 9.902], [10.248, 1.584, 11.389], [10.483, 0.13, 6.215], [2.113, 0.607, 13.603], [7.74, 1.018, 6.098], [6.879, 6.454, 7.241], [4.402, 2.863, 6.257], [0.426, 1.409, 7.085], [7.778, 2.011, 10.862], [3.821, 6.833, 6.529], [3.861, 0.31, 5.487], [6.058, 2.49, 13.356], [9.836, 6.409, 13.917], [8.003, 7.577, 6.912], [0.567, 2.962, 7.476], [3.082, 6.84, 8.008], [0.94, 2.02, 10.37], [7.867, 2.301, 7.084], [8.279, 9.181, 9.109], [9.19, 0.723, 5.344], [6.716, 6.516, 8.86], [3.444, 5.372, 5.903], [4.472, 10.071, 8.536], [1.948, 3.514, 6.902], [5.269, 8.48, 15.851], [4.169, 0.056, 10.04], [2.856, 9.693, 6.133], [2.569, 8.601, 10.464], [8.938, 4.353, 11.539], [3.498, 5.842, 9.207], [6.568, 8.293, 10.87], [7.099, 1.648, 14.239], [8.104, 3.951, 9.104], [0.556, 2.949, 9.095], [3.469, 4.04, 6.852], [2.067, 3.663, 16.219], [7.447, 10.14, 6.879], [2.186, 2.221, 13.647], [5.577, 3.89, 12.703], [9.233, 8.102, 15.9], [2.373, 3.491, 12.632], [1.06, 7.288, 12.114], [3.98, 4.497, 8.358], [5.157, 0.792, 7.711], [2.344, 5.913, 10.359], [3.75, 1.05, 17.582], [2.708, 10.201, 10.66], [7.414, 4.981, 6.816], [8.174, 8.676, 10.648], [8.554, 9.987, 11.507], [7.159, 4.67, 19.527], [0.349, 6.254, 18.144], [7.057, 9.972, 19.3], [1.448, 4.731, 13.042], [5.367, 8.647, 19.742], [8.804, 3.496, 19.937], [6.235, 0.412, 14.876], [1.441, 8.126, 15.717], [5.129, 3.206, 16.227], [-0.156, 3.052, 17.889], [1.837, 9.756, 23.455], [1.764, 0.843, 19.315], [1.834, 3.072, 21.93], [0.244, 9.779, 15.714], [5.334, 8.321, 21.935], [3.729, 4.662, 16.403], [3.585, 6.918, 21.449], [5.379, 3.458, 19.883], [8.836, 9.752, 23.46], [7.084, 9.44, 21.642], [1.834, 1.696, 23.402], [7.175, 3.446, 17.876], [5.609, 5.896, 16.564], [3.587, 0.407, 23.027], [1.809, 2.294, 17.596], [8.631, 1.814, 17.27], [1.835, 6.946, 23.405], [0.085, 9.439, 21.639], [0.088, 6.919, 21.448], [8.599, 5.907, 19.115], [0.085, 4.19, 21.637], [5.335, 3.073, 21.93], [7.086, 0.405, 23.028], [1.833, 4.504, 23.456], [7.083, 6.92, 21.449], [1.031, 0.827, 16.65], [3.584, 1.668, 21.446], [7.085, 5.656, 23.028], [0.087, 1.668, 21.444], [8.835, 3.072, 21.929], [3.089, 10.504, 14.745], [5.336, 4.501, 23.459], [3.633, 3.508, 18.247], [3.585, 5.656, 23.03], [7.086, 1.668, 21.445], [5.236, 7.485, 17.825], [0.086, 5.655, 23.027], [8.836, 6.943, 23.402], [0.105, 10.15, 19.561], [3.585, 4.19, 21.641], [5.547, 5.932, 19.262], [8.835, 8.322, 21.934], [8.923, 0.677, 18.992], [3.588, 9.442, 21.638], [8.835, 1.692, 23.398], [3.349, 6.163, 18.014], [1.836, 8.322, 21.932], [3.545, 10.214, 19.38], [0.086, 0.407, 23.026], [3.707, 8.967, 17.776], [3.751, 4.923, 19.61], [5.331, 0.674, 19.604], [5.334, 9.75, 23.464], [7.134, 8.484, 17.81], [8.836, 4.502, 23.457], [1.886, 8.782, 19.831], [5.365, 2.261, 18.122], [6.772, 0.76, 17.602], [-0.121, 4.616, 19.213], [5.336, 1.69, 23.397], [7.086, 4.19, 21.64], [5.332, 6.941, 23.404], [8.938, 0.228, 16.111], [1.832, 7.721, 17.755], [7.335, 9.268, 15.708], [7.76, 2.563, 15.456], [5.114, 6.96, 14.15], [3.415, 6.054, 15.073], [2.699, 0.06, 12.214], [8.353, 1.203, 13.325], [8.842, 8.751, 19.838], [4.42, 10.338, 15.998], [9.145, 7.5, 18.037], [6.819, 4.416, 15.796], [0.091, 9.075, 17.896], [1.632, 6.629, 14.065], [7.343, 7.527, 14.342], [3.51, 7.207, 12.661], [0.652, 10.48, 13.925], [9.979, 5.966, 11.904], [8.364, 5.687, 16.053], [1.771, 4.136, 19.807]]}, "run_times": ["melt and quench of 2 cells with the learned potential PET-MAD, 64 runs (164 atoms): 2,068 to 5,318 s each on 4 vCPUs (AMD EPYC, Intel Xeon).", "r²SCAN relaxation, 128 runs (164 atoms): 130 to 958 s each on 16 vCPUs (AMD EPYC, Intel Xeon).", "HSE06 single point, 4 runs (164 atoms): 495 to 709 s each on 16 vCPUs (AMD EPYC)."]}